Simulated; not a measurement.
{"formula": "YPO4", "space_group": "P2_1/c", "property": "large polarons", "method": {"name": "r²SCAN, by Fröhlich's model and Feynman's solution of it, from the band masses, the Born charges and the vibrations at Γ", "program": "dft", "known_error": "In our tests on six simple semiconductors and halides, the electrons' coupling lay within 20% of the value that follows from measurements in five (listed by Devreese, arXiv:cond-mat/0004497) and was half of it in CuCl (whose measured phonon we took from memory), and holes, edges of d or f bands and compounds of Pb, Bi or Po weren't tested."}, "notes": ["Masses are in electron masses, at the polar phonons' energy from each band edge, and α is the Fröhlich coupling. The model leaves out short-range forces, which can trap a carrier whatever its α.", "Here k is in the reciprocal vectors of the cell that is given.", "The remaining notes are on the crystal's structure and ground state.", "The gap in r²SCAN is typically 20 to 30% too narrow, by our tests."], "values": {"electron_frohlich_coupling": 4.38, "electron_polaron_binding_meV": 288, "electron_polaron_mass_m_e": 5.8, "hole_frohlich_coupling": null, "hole_polaron_binding_meV": null, "hole_polaron_mass_m_e": null, "mean_longitudinal_polar_phonon_meV": 62}, "structure": {"cell": {"a": 6.292, "b": 6.777, "c": 7.912, "beta": 126.18}, "sites": [["Y", "4e", 0.1887, 0.1522, 0.2816], ["P", "4e", 0.311, 0.6603, 0.1981], ["O", "4e", 0.1208, 0.6616, 0.6144], ["O", "4e", 0.1807, -0.0014, 0.7475], ["O", "4e", 0.3447, 0.5993, 0.028], ["O", "4e", 0.4054, 0.2085, 0.1178]], "relaxed_in": "r²SCAN", "starting_structure": "a calculated one from the Materials Cloud three-dimensional crystals database, as copied in the data set Massive Atomic Diversity"}, "ground_state": {"method": "r²SCAN", "program": "dft", "energy_above_hull_meV_per_atom": 38, "magnetic_order": "none"}, "notes_on_the_results": {"notes": ["ε∞ is 3.28 and ε₀ is 11.7, and 1/ε∞ − 1/ε₀, as a mean over directions, is 0.219. The longitudinal polar modes that screen most lie between 38 and 144 meV. One mean stands for them only roughly.", "Electrons, at Γ: the conductivity mass is 1.6, and α uses ⟨√m⟩² = 1.7. Summed over the polar modes, α is 4.38, and with a mean phonon of 62 meV the length √(ħ/2mω) is 6.1 Å. The polaron is bound by 288 meV, and its mass is 5.8. With the band's anisotropy, the coupling adds to the polaron's mass, to first order, as α = 5.24 would in a round band. By direction and band, the masses run from about 0.71 to 3.4 or more, so one mass stands for them only roughly. The band is no ellipsoid, and by a rough estimate its warping could change the polaron's mass by a tenth to a fifth.", "Holes, at the zone-boundary point k = (0.5, 0, 0): the conductivity mass is 5.2, and α uses ⟨√m⟩² = 5.7. Summed over the polar modes, α is 8.16, and with a mean phonon of 62 meV the length √(ħ/2mω) is 3.3 Å. The polaron is bound by 614 meV, and its mass is 310. With the band's anisotropy, the coupling adds to the polaron's mass, to first order, as α = 11.09 would in a round band. By direction and band, the masses run from about 1.7 to 23 or more, so one mass stands for them only roughly. The polaron's binding and mass are unsure, since so strongly coupled a carrier may well trap itself and hop, which a large polaron's model doesn't describe. Many carriers would lie further from the edge than the band was followed, so the conductivity mass and the polaron's mass are rough. None of these numbers for the holes counts as a value, since in r²SCAN another valley at Γ, or a flat stretch of the band, lies within 0.05 eV of their edge, and the model leaves that out.", "Each band within 0.12 eV of an edge is calculated out to 0.4 Å⁻¹ from it, and interpolated smoothly between the calculated directions. The conductivity mass is from the carriers' mean squared speed in those bands, by Boltzmann's weights. Their kT is set to two fifths of the phonons' energy, so that a parabolic band's current would be carried at that energy.", "For the coupling and the range of masses, a band is taken as a parabola in each direction, which understates α and the polaron's mass where it flattens further out. Where it doesn't reach the phonons' energy, the parabola is fitted where it comes nearest to that, and is rough. In the coupling, a split-off band counts by its Boltzmann factor at 300 K, or is left out if it's over 0.04 eV away and flat in some direction. A polaron's mass is the conductivity mass times the factor that Feynman's whole solution gives for the ellipsoid that best fits its band.", "The remaining notes are on the crystal's structure and ground state.", "The crystal lies 38 meV per atom above another structure of this formula, a measured one (COD 1530427) in space group I4_1/amd."]}, "run_times": {"this_property": ["r²SCAN DFPT Γ-point phonons, permittivity and Born charges with their ground state (24 atoms, 36 k-points, further k-points of its own for the field's response): 41 s on 16 vCPUs (AMD EPYC).", "r²SCAN single point with band energies, 2 runs (24 atoms, 36 k-points, bands at 105 k-points): 12 to 15 s each on 16 vCPUs (AMD EPYC).", "r²SCAN single point with band energies, 2 runs (24 atoms, 36 k-points, bands at 5 k-points): 11 to 12 s each on 4 vCPUs (AMD EPYC).", "Together these used 20 vCPU-minutes."]}}